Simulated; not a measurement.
{"formula": "Co3Ge2", "space_group": "Cmcm", "property": "electric field gradients and quadrupole couplings", "method": {"name": "r²SCAN", "program": "dft", "known_error": "In our tests on 74 crystals, none a known magnet or with a U, 83 quadrupole couplings lay typically 10% from the measured ones, but small ones can be far off, and in four salts with nearly degenerate d orbitals Fe's Mössbauer splittings were mostly 1.6 to 3 times too large."}, "notes": ["The gradients are for atoms at rest. Vzz is the tensor's principal value of largest size. A coupling is the size of eQVzz/h, for the isotope's tabulated quadrupole moment Q (Stone, IAEA, INDC(NDS)-0833, 2021). A site's number counts its element's sites in the structure's order.", "The gradients are those of the magnetic state, whose order, uneven filling of the orbitals or slight distortion can give a site a gradient or an asymmetry that the structure's symmetry forbids. Where it makes a site's atoms differ, the largest is given. An NQR line leaves out the hyperfine field of that order, which would split it.", "The remaining notes are on the crystal's structure and ground state.", "r²SCAN puts the magnetic metals Cr, Fe and Co too low in energy beside many of their compounds, so one that has been made can seem unstable, most of all where that element is among its competing phases.", "r²SCAN can give a metal moments that are too large, or that the real one lacks, and can choose the wrong order."], "caution": "Some of these results are doubtful; see the notes after them.", "structure": {"cell": {"a": 2.916, "b": 11.761, "c": 7.291}, "sites": [["Co", "4c", 0, 0.471, 0.25], ["Co", "8f", 0, 0.3382, 0.5588], ["Ge", "4a", 0, 0, 0], ["Ge", "4c", 0, 0.2701, 0.25]], "relaxed_in": "r²SCAN", "starting_structure": "a calculated one from the Alexandria database"}, "values": {"sites": {"Co1": {"Vzz_1e21_V_per_m2": -3.07, "asymmetry": 0.96, "Vzz_axis": "along b (towards a neighbouring Ge)", "isotope": "59Co", "quadrupole_coupling_size_MHz": 31.2, "highest_NQR_line_MHz": 6.03}, "Co2": {"Vzz_1e21_V_per_m2": -4.3, "asymmetry": 0.81, "Vzz_axis": "at 39° to its shortest bond (to Ge)", "isotope": "59Co", "quadrupole_coupling_size_MHz": 43.6, "highest_NQR_line_MHz": 8.69}, "Ge1": {"Vzz_1e21_V_per_m2": -4.92, "asymmetry": 0.72, "isotope": "73Ge", "quadrupole_coupling_size_MHz": 23.3, "highest_NQR_line_MHz": 3.72}, "Ge2": {"Vzz_1e21_V_per_m2": 9.98, "asymmetry": 0.14, "isotope": "73Ge", "quadrupole_coupling_size_MHz": 47.3, "highest_NQR_line_MHz": 7.87}}}, "ground_state": {"method": "r²SCAN", "program": "dft", "energy_above_hull_meV_per_atom": 142, "magnetic_order": "ferrimagnetic"}, "notes_on_the_results": {"notes": ["By Löwdin's projections, Co1's d orbitals hold 8.00 electrons, and dxy + dx²−y² − (dxz + dyz)/2 − dz² is −0.07, with z along the axis of Vzz; Co2's d orbitals hold 7.92 electrons, and dxy + dx²−y² − (dxz + dyz)/2 − dz² is −0.10, with z along the axis of Vzz. These counts move charge from anions to cations, so they compare only between sites with like neighbours, and to about 0.03 electron. A positive imbalance makes Vzz more positive, but uneven p orbitals, which aren't counted, often outweigh it.", "At Ge1 and Ge2, a coarser mesh of k-points may change the gradient by up to a quarter, or by 0.04 × 10²¹ V/m² where it is small.", "Where the asymmetry is near 1, Vzz's sign and axis say little.", "The remaining notes are on the crystal's structure and ground state.", "Another structure of this formula, one from OQMD in space group R-3m, lies 83 meV per atom below the crystal."]}, "run_times": {"this_property": ["r²SCAN single point with electric field gradients, 2 runs (10 atoms, spin-polarised): 2.0 min (1,800 k-points) and 4.8 min (3,600 k-points) on 16 vCPUs (Intel Xeon).", "r²SCAN single point (10 atoms, 900 k-points, spin-polarised): 65 s on 16 vCPUs (AMD EPYC).", "Together these used 2.1 vCPU-hours."]}}